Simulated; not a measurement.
{"formula": "Ni2NbBO6", "space_group": "Pnma", "property": "altermagnetism and spin splitting", "method": {"name": "r²SCAN+U (U = 2.4 eV on Ni)", "program": "dft", "known_error": "Its classing of a given order agreed with a second analysis for all 137 antiferromagnets in our tests, and r²SCAN overstated the largest splitting by 40% in the one metal that we set against photoemission (Yang et al., arXiv:2405.12575)."}, "notes": ["A mean splitting is over a k-mesh with points where symmetry allows no splitting, which in our tests made it typically 5% too low, and can hide most of a small one.", "The search can miss an order that alternates from cell to cell, which would be no altermagnet. In our tests on 166 altermagnets that such a search had put below all other sorts of order, a missed one cut that lead by over 25% in a quarter of them, and lay below the altermagnet in two.", "The remaining notes are on the crystal's structure and ground state.", "In our tests on oxides of divalent Mn or Ni, the gap in r²SCAN with a U was mostly too narrow, by up to 1.8 eV.", "r²SCAN+U can choose the wrong magnetic order, or give one to a crystal that really has none."], "values": {"is_altermagnet": true, "largest_spin_moment_within_a_sphere_μB": 1.69, "wave_type": "d", "mean_splitting_in_the_top_1_eV_of_filled_states_eV": 0.011, "mean_splitting_in_the_bottom_1_eV_of_empty_states_eV": 0.008, "largest_splitting_in_those_filled_states_eV": 0.118, "is_clearly_below_other_sorts_of_order": true, "best_other_order_less_best_altermagnet_meV_per_magnetic_atom": 1.5}, "structure": {"cell": {"a": 10.091, "b": 8.633, "c": 4.496}, "sites": [["Ni", "8d", 0.1354, 0.0701, 0.0207], ["Nb", "4c", 0.4195, 0.25, 0.0251], ["B", "4c", 0.2261, 0.25, 0.5909], ["O", "4c", 0.0844, 0.25, 0.7168], ["O", "4c", 0.2271, 0.25, 0.2721], ["O", "8d", 0.0393, 0.5836, 0.7587], ["O", "8d", 0.2081, 0.6158, 0.2404]], "relaxed_in": "r²SCAN+U (U = 2.4 eV on Ni)", "starting_structure": "a measured one from the Crystallography Open Database"}, "ground_state": {"method": "r²SCAN+U", "program": "dft", "energy_above_hull_meV_per_atom": 0, "magnetic_order": "antiferromagnetic"}, "notes_on_the_results": {"notes": ["In the calculated order, spins are parallel out to 2.99 Å, and opposed in all of the Ni–Ni pairs at 3.11 Å and in none at 3.44 Å. The real crystal's pattern can be another.", "It is an altermagnet, of d-wave type. No translation or inversion takes one spin's atoms to the other's, but a twofold screw rotation does. So the two spins' bands are split, with a sign that changes across two surfaces through Γ. Of the orders that were searched, the best that isn't an altermagnet lies 1.5 meV per Ni higher.", "The splittings leave out spin–orbit coupling, and are between each band and the same band of the other spin at its k-point. The largest splitting found in the top 1 eV of the filled states is 0.12 eV, between −1.06 and −0.94 eV from the valence top, at a point near k = (0.33, 0.33, 0). Bands are paired in order of energy, which understates a splitting where they cross. Here k is in the reciprocal axes of the conventional cell."]}}